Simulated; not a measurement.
{"fragment": "TiHCpCl2", "formula": "TiC5H6Cl2", "abbreviations": {"Cp": "cyclopentadienyl, C5H5"}, "face": "γ-TiAl(110)", "about": "Part of a network of reactions for the thermal atomic layer deposition of TiAl on itself. The slab was cut from the crystal at rev-vdW-DF2's lattice (a = 2.808, c = 4.064 Å), and is 8.4 Å thick, with its lowest 57% of atoms held and Al outermost. Its indices are those of the usual four-atom cell, whose a is √2 times that one. In rev-vdW-DF2 it had the lowest surface energy, by only 1 to 3%, of 8 endings of 5 low-index faces that aren't polar, each in its smallest cell, at chemical potentials midway between those of the film's equilibria with its two neighbouring solids. In rev-vdW-DF2's tests of this slab with Cl, CO and an adatom, a finer k-mesh than the energies' moved an energy of adsorption by up to 0.02 eV (1.3%), a wider cell (where the site was the same) by 0.02 eV (1.4%), and more held layers by 0.09 eV (6.0%), where the percentages are of those energies' mean size. The film is taken to be this form of the crystal, though it may grow in another, or be amorphous. The clean slab has no moment in rev-vdW-DF2, but r²SCAN+rVV10 has a magnetic state that is 5 meV an atom lower, which isn't used.", "method": "Plane-wave PAW DFT. rev-vdW-DF2 made the structures and vibrations, from starts that learned potentials proposed, and r²SCAN+rVV10, optB88-vdW and RPBE are single points on those structures. optB88-vdW is close kin to rev-vdW-DF2, so their agreement shows little, and RPBE has no dispersion, so it binds large fragments too weakly. A star marks what is adsorbed. Each fragment is alone in its cell on a clean face, where a film that grows is crowded and rough. Energies are electronic, with no zero-point energy unless they say so. The slab is Al48Ti36, with its lowest 48 atoms held, in a cell of 1.37 nm² by 27.5 Å, with a dipole correction. Its k-mesh is 2×2 shifted for structures and 3×3 for energies, which are extrapolated from a Gaussian smearing of 0.2 eV. Each energy had a search for lower electronic states. rev-vdW-DF2's also tested for a magnet, and the other methods have spin only where it found one. Free molecules and solids were relaxed in rev-vdW-DF2 too, in cells and meshes of their own, and each method has one cutoff for them and the slab. Atoms count as bonded within 1.22 times the sum of their covalent radii plus 0.1 Å, and hollows of different stacking aren't told apart. Wavenumbers are with the slab held still, so by the reduced mass the stretch of a bond to one of its atoms is too low, by up to about half where that atom is much the lighter.", "search": "The learned potential PET-MAD relaxed 112 starts, which were made by docking it at random sites. It then tried 96 changes to the lowest. Another learned potential relaxed 144 more starts. DFT relaxed 6 of the proposed structures.", "known_errors": ["Against 9 binding energies of H, O and small molecules on Ru, Rh and Ir, derived from measurements, the mean absolute error was 0.33 eV (29% of the mean size) in rev-vdW-DF2, 0.49 (43%) in r²SCAN+rVV10, 0.33 (29%) in optB88-vdW and 0.29 (25%) in RPBE. In rev-vdW-DF2, all of them were too strong. RPBE's error is mostly that of NH₃ and two alkanes, which it binds too weakly or not at all. In rev-vdW-DF2, 7 differences between them of over 0.2 eV (0.61 on average) were 25% off, and 100% had the right sign. So rev-vdW-DF2 missed our pass mark (0.2 eV and 25%, with differences under 50% off and 85% right in sign). Trends between faces are barely tested. No measured case had a halogen, a precursor or a large ligand, or was on Mo or a compound.", "In all 26 whole reactions that were checked against tabulated enthalpies (of metal halides, carbonyls and RuO₄), all four methods put the way from the gaseous precursor to the film too far uphill, by a mean 1.6 to 1.9 eV a molecule (47% to 57% of the mean size). Their spread doesn't show this error, and how it's shared among the steps is unknown.", "A random 75 early fragments were searched again, about three times as hard and from another seed. In rev-vdW-DF2 that found a state over 0.1 eV lower (3% of a mean formation energy) in 6 of them, by at most 0.8 eV. The larger ones among them had had about 50 to 65 starts on PET-MAD, where later ones have 112."], "first_starts_that_became_something_else_on_PET-MAD": {"TiHCpCl* + Cl*": 29, "TiCpCl2* + H*": 27, "TiH(cyclo[CCHCHCHCH])Cl2* + H*": 2, "TiH(cyclo[CH(CCH)CHCH])Cl2* + H*": 1}, "formation_energy_eV": {"reaction": "Ti(solid) + 5 CH4(g) + 2 HCl(g) → TiHCpCl2* + 8 H2(g)", "rev-vdW-DF2": 0.38, "r²SCAN+rVV10": 0.73, "optB88-vdW": 0.18, "RPBE": 2.4, "range": "2.22 eV, 241% of their mean size (0.55 eV without RPBE)", "signs": "agree"}, "in_rev-vdW-DF2": {"bonded": "Ti to 4 Al and 1 Ti; Cl to 1 Al (×2); H to 1 Al and 2 Ti", "bonds_to_the_slab_Å": {"Ti1–Ti(s)": [2.96], "Ti1–Al(s)": [3.01, 3.03, 3.14, 3.15], "Cl12–Al(s)": [2.32], "Cl13–Al(s)": [2.28], "H14–Al(s)": [1.91], "H14–Ti(s)": [1.91, 1.99]}, "own_bonds_Å": {"Ti1–C2": 2.42, "Ti1–C4": 2.36, "C2–C4": 1.42, "Ti1–C6": 2.36, "C4–C6": 1.42, "Ti1–C8": 2.4, "C6–C8": 1.42, "Ti1–C10": 2.44, "C2–C10": 1.41, "C8–C10": 1.43, "Ti1–Cl12": 2.52, "Ti1–Cl13": 2.58, "Ti1–H14": 2.13}, "bader_charge_e": -1.54, "bader_charges_e": {"Ti1": 1.34, "C2": -0.1, "C4": -0.12, "C6": -0.14, "C8": -0.23, "C10": -0.18, "Cl12": -0.8, "Cl13": -0.79}, "work_function_eV": {"clean": 4.29, "with_it": 4.04}, "d_band_centre_of_the_bonded_atoms_when_clean_eV": 1.13, "moment_of_the_cell_μB": 0.67, "largest_move_of_a_slab_atom_Å": 0.35, "poses_and_their_eV_above_it_on_the_structures_mesh": [["Ti to 4 Al and 1 Ti; Cl to 1 Al (×2); H to 1 Al and 2 Ti", 0.0], ["Ti to 4 Al and 1 Ti; Cl to 1 Al (×2); H to 1 Al", 0.11], ["Ti to 2 Al; Cl to 1 Al (×2); H to 1 Al and 2 Ti", 0.42]], "structure_Å": "Ti1 0.00 0.00 1.76; C2 -1.00 -0.94 3.76; H3 -0.70 -1.93 4.09; C4 -0.35 0.28 4.08; H5 0.53 0.38 4.70; C6 -1.03 1.33 3.41; H7 -0.78 2.39 3.45; C8 -2.09 0.75 2.66; H9 -2.92 1.30 2.20; C10 -2.06 -0.66 2.87; H11 -2.80 -1.38 2.51; Cl12 1.64 -1.81 2.38; Cl13 2.03 1.45 2.44; H14 0.50 1.27 0.12; Ti(s) 0.20 -0.08 -1.19; Al(s) -1.95 -1.49 -0.01; Al(s) 2.20 -1.55 0.15; Al(s) -2.05 1.26 -0.03; Al(s) 2.40 1.30 0.19; Ti(s) 0.16 2.65 -1.26"}, "doubts": ["Some of these results are doubtful; see the notes after them."], "notes_on_the_results": {"doubts": ["It has a moment, but r²SCAN+rVV10 would make the whole slab a magnet. So that method ran without spin, and its energy includes rev-vdW-DF2's change with spin, of -0.06 eV.", "It has a moment in RPBE that differs from rev-vdW-DF2's by over 2 μB, so that energy may include the slab's own magnetism."]}, "run_times": ["a search for a fragment's poses with the learned potential PET-MAD (98 atoms): 1,340 s on 16 vCPUs (AMD EPYC).", "relaxations with a learned potential, and not DFT (98 atoms): 15 s on one shared H100.", "rev-vdW-DF2 relaxation of a slab, 7 runs (84 to 98 atoms): 24 to 2,796 s each on 16 vCPUs (AMD EPYC, Intel Xeon).", "rev-vdW-DF2 single point on a slab, with a search for lower electronic states, 4 runs (84 to 98 atoms): 22 to 315 s each on 16 vCPUs (AMD EPYC).", "r²SCAN+rVV10 single point on a slab, with a search for lower electronic states, 2 runs (84 to 98 atoms): 122 to 183 s each on 16 vCPUs (AMD EPYC).", "optB88-vdW single point on a slab, with a search for lower electronic states, 2 runs (84 to 98 atoms): 37 to 253 s each on 16 vCPUs (AMD EPYC).", "RPBE single point on a slab, with a search for lower electronic states, 2 runs (84 to 98 atoms): 27 to 485 s each on 16 vCPUs (AMD EPYC).", "rev-vdW-DF2 force constants of an adsorbate by finite differences in the DFT code, 3 runs (98 atoms): 619 to 1,187 s each on 16 vCPUs (AMD EPYC, Intel Xeon)."]}